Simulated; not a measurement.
{"material": "Hf₂Pd on 6H-SiC(000-1)", "family": "contacts to silicon carbide", "design": {"semiconductor": "6H-SiC", "face": "(000-1)", "contact": "Hf2Pd"}, "name": "Hf₂Pd on 6H-SiC(000-1)", "semiconductor": "6H-SiC", "semiconductor_face": "(000-1)", "contact": "Hf2Pd", "contact_structure": "relaxed from COD 1522586", "contact_space_group": "I4/mmm", "spin": "none, so any magnetic order is left out", "terminating_element": null, "segregated_element": null, "method": "Periodic cells of alternating semiconductor and contact, each with two interfaces and its own orientation of the contact, which takes the strain. The learned potential PET-MAD chose each cell's endings and arrangement. Our DFT code then relaxed all but the semiconductor's middle in r²SCAN (PAW, 480 eV). A barrier joins r²SCAN's Fermi level to the bulk's HSE06 band edges through the electrostatic potential in that middle, with spin–orbit coupling in the valence edge. It is the named face's, and the interface energy is the mean of that face's and the opposite one's. The interface energy is against the bulk semiconductor and the strained contact, whose strain energy is the learned potential's, at the chemical potentials given, which are in the middle of any range that is left free, and against the pure element for any added atoms. That with no reservoir has each cell at the potentials that favour it least, of those that the two crystals allow. A relaxation has settled once its forces are under 0.12 eV/Å and the next step promises under 0.03 eV, or once they are under 0.35 eV/Å and two steps have gained under 0.03 eV.", "check_against_measurements": {"summary": "This method failed its comparison with measurements on such contacts. Against 8 published barriers of cleanly laid or reacted contacts on bare 6H-SiC, it was 0.39 eV off (root mean square), and 0.18 eV too high on average. Seven more, on oxygen-covered 3C-SiC, were 0.71 eV too low. Over all 15, the difference between two contacts was 0.51 eV off, which is worse than the 0.41 eV of predicting none, and had the right sign in only 12 of 23 pairs that differ by 0.2 eV or more. Most compounds, and interface energies, are unchecked. The calculated gaps are 0.11 to 0.14 eV under the measured ones in Hara's thesis (Kyoto University). So these values are this method's, and aren't known to be a real contact's.", "properties": {}}, "notes": ["on this polar face the barrier is rough, as the potential's slope in the semiconductor's middle is followed in a straight line to the face", "every interface is clean and at 0 K; the search lets the outer 3 to 4 Å of each crystal mix, which for a reactive metal can take up most or all of the contact, as that may be only 11 Å thick", "the search is short and can miss the lowest arrangement, and the barriers have no image lowering or band bending", "the k-mesh is shifted to leave out the zone's centre, so states at a band's very edge aren't sampled; a negative barrier means that the Fermi level lies in the band, and its size is rough", "VASP supplied the band edges' small steps from the k-mesh to the true extrema, and the spin–orbit shift", "the search could add or remove outer atoms, so the element that meets the contact needn't be the one that usually ends this face"], "caution": "Some of these results are doubtful; see the notes after them.", "electron_barrier_eV": 0.83, "hole_barrier_eV": 2.08, "hse06_band_gap_eV": 2.91, "interface_energy_J_per_m2": 1.07, "interface_energy_with_no_reservoir_J_per_m2": 1.4, "values_are": "means over the cells", "cells_without_a_result": 0, "barrier_standard_error_eV": 0.27, "barrier_standard_error_is": "from the 0.27 eV by which such a contact's cells usually scatter", "chemical_potentials_against_the_elements_eV": {"Si": -0.36, "C": -0.36, "Hf": -0.39, "Pd": -0.78}, "cells": [{"contact_face": "(101)", "contact_strains_percent": [-5.7, -5.9], "area_angstrom2": 65.6, "formula": "C73Hf31Pd12Si73", "electron_barrier_eV": 0.83, "hole_barrier_eV": 2.08, "interface_energy_J_per_m2": 1.07, "rough_electron_barrier_at_the_opposite_face_eV": 0.69, "k_mesh": [4, 4, 1], "largest_force_eV_per_angstrom": 0.095, "relaxation_settled": true, "thickest_mixed_layer_angstrom": 1.9, "contact_atoms": 43, "contact_atoms_over_3.6_angstrom_from_the_semiconductors": 21, "structure_from_the_learned_potential": {"lattice_angstrom": [[6.153, 0.0, 0.0], [0.0, 10.658, 0.0], [-1.328, -4.613, 35.151]], "species": ["Pd", "Pd", "Pd", "Pd", "Hf", "Hf", "Hf", "Hf", "Hf", "Hf", "Hf", "Hf", "Si", "Si", "Si", "Si", "Si", "Si", "Si", "Si", "C", "C", "C", "C", "C", "C", "C", "C", "Si", "Si", "Si", "Si", "Si", "Si", "Si", "Si", "C", "C", "C", "C", "C", "C", "C", "C", "Si", "Si", "Si", "Si", "Si", "Si", "Si", "Si", "C", "C", "C", "C", "C", "C", "C", "C", "Si", "Si", "Si", "Si", "Si", "Si", "Si", "Si", "C", "C", "C", "C", "C", "C", "C", "C", "Si", "Si", "Si", "Si", "Si", "Si", "Si", "Si", "C", "C", "C", "C", "C", "C", "C", "C", "Si", "Si", "Si", "Si", "Si", "Si", "Si", "Si", "C", "C", "C", "C", "C", "C", "C", "C", "Si", "Si", "Si", "Si", "Si", "Si", "Si", "Si", "C", "C", "C", "C", "C", "C", "C", "C", "Si", "Si", "Si", "Si", "Si", "Si", "Si", "Si", "C", "C", "C", "C", "C", "C", "C", "C", "Si", "Si", "Si", "Si", "Si", "Si", "Si", "Si", "C", "C", "C", "C", "C", "C", "C", "C", "Hf", "Hf", "Hf", "Hf", "Hf", "Hf", "Hf", "Si", "C", "Pd", "Pd", "Pd", "Pd", "Hf", "Hf", "Hf", "Hf", "Hf", "Hf", "Hf", "Hf", "Pd", "Pd", "Pd", "Pd", "Hf", "Hf", "Hf", "Hf", "Hf", "Hf", "Hf", "Hf"], "cartesian_positions_angstrom": [[2.405, 10.159, -14.704], [5.53, 10.165, -14.702], [4.035, 4.776, -14.647], [0.971, 4.791, -14.622], [4.71, 6.251, -12.512], [1.635, 6.254, -12.505], [1.443, 0.929, -12.588], [4.519, 0.93, -12.599], [6.128, 3.529, -12.434], [0.014, 8.846, -12.437], [3.052, 3.531, -12.438], [3.09, 8.85, -12.44], [3.102, 7.103, -10.341], [0.024, 7.102, -10.341], [6.128, 1.763, -10.363], [3.053, 1.763, -10.364], [1.543, 9.789, -10.35], [1.531, 4.449, -10.339], [4.607, 4.45, -10.339], [4.62, 9.79, -10.351], [0.006, 8.889, -9.771], [6.144, 3.548, -9.771], [3.083, 8.889, -9.77], [3.068, 3.548, -9.771], [4.636, 6.22, -9.748], [4.594, 0.894, -9.754], [1.518, 0.894, -9.757], [1.559, 6.221, -9.749], [0.002, 8.886, -7.869], [3.074, 3.552, -7.869], [3.078, 8.886, -7.869], [6.152, 3.552, -7.869], [4.623, 6.22, -7.855], [1.547, 6.219, -7.855], [4.607, 0.892, -7.859], [1.53, 0.892, -7.86], [1.536, 2.667, -7.258], [1.54, 7.997, -7.258], [3.084, 5.328, -7.256], [4.617, 7.998, -7.258], [0.007, 5.329, -7.256], [6.147, 10.66, -7.258], [3.07, 10.66, -7.257], [4.613, 2.668, -7.257], [6.157, 5.329, -5.346], [1.54, 7.996, -5.348], [-0.001, 0.001, -5.348], [1.539, 2.666, -5.348], [3.08, 5.328, -5.346], [4.617, 7.996, -5.348], [3.076, 10.659, -5.348], [4.616, 2.666, -5.347], [4.617, 6.218, -4.728], [6.154, 8.883, -4.726], [4.614, 0.889, -4.727], [6.154, 3.553, -4.726], [1.541, 6.218, -4.728], [3.078, 8.882, -4.726], [1.538, 0.889, -4.727], [3.077, 3.553, -4.726], [4.615, 6.217, -2.831], [6.153, 8.882, -2.831], [4.615, 0.888, -2.831], [6.153, 3.553, -2.831], [1.538, 6.217, -2.831], [3.077, 8.882, -2.831], [1.538, 0.888, -2.831], [3.077, 3.553, -2.831], [3.077, 7.105, -2.204], [4.615, 9.77, -2.204], [3.077, 1.776, -2.204], [4.615, 4.441, -2.204], [6.153, 7.105, -2.204], [1.538, 9.77, -2.204], [6.153, 1.776, -2.204], [1.538, 4.441, -2.204], [3.077, 7.105, -0.317], [4.615, 9.77, -0.317], [3.077, 1.776, -0.317], [4.615, 4.441, -0.317], [6.153, 7.105, -0.317], [1.538, 9.77, -0.317], [6.153, 1.776, -0.317], [1.538, 4.441, -0.317], [6.153, 5.329, 0.307], [1.538, 7.993, 0.307], [0.0, 0.0, 0.307], [1.538, 2.664, 0.307], [3.077, 5.329, 0.307], [4.615, 7.993, 0.307], [3.077, 10.658, 0.307], [4.615, 2.664, 0.307], [6.153, 5.329, 2.2], [1.538, 7.993, 2.2], [0.0, 0.0, 2.2], [1.538, 2.664, 2.2], [3.077, 5.329, 2.2], [4.615, 7.993, 2.2], [3.077, 10.658, 2.2], [4.615, 2.664, 2.2], [3.077, 7.105, 2.831], [4.615, 9.77, 2.831], [3.077, 1.776, 2.831], [4.615, 4.441, 2.831], [6.153, 7.105, 2.831], [1.538, 9.77, 2.831], [6.153, 1.776, 2.831], [1.538, 4.441, 2.831], [3.079, 7.105, 4.711], [4.614, 9.767, 4.717], [3.075, 1.774, 4.717], [4.615, 4.437, 4.715], [6.154, 7.104, 4.714], [1.537, 9.768, 4.717], [6.152, 1.772, 4.711], [1.54, 4.438, 4.714], [4.615, 6.215, 5.344], [6.152, 8.88, 5.354], [4.615, 0.887, 5.351], [6.154, 3.543, 5.343], [1.544, 6.216, 5.341], [3.075, 8.88, 5.35], [1.534, 0.888, 5.353], [3.076, 3.549, 5.357], [1.548, 6.21, 7.212], [0.004, 3.539, 7.215], [4.619, 6.209, 7.219], [4.611, 0.891, 7.223], [3.074, 8.879, 7.227], [1.531, 0.896, 7.228], [6.146, 8.875, 7.232], [3.077, 3.551, 7.236], [0.014, 5.309, 7.807], [3.069, 0.01, 7.839], [1.533, 7.986, 7.856], [4.609, 7.986, 7.859], [3.083, 5.325, 7.863], [6.146, -0.002, 7.868], [4.617, 2.664, 7.874], [1.54, 2.667, 7.882], [0.033, 5.303, 9.67], [3.06, 0.02, 9.711], [1.572, 7.966, 9.737], [4.583, 7.948, 9.748], [3.095, 5.37, 9.754], [6.117, -0.002, 9.753], [4.611, 2.663, 9.769], [1.535, 2.683, 9.784], [4.689, 6.179, 10.337], [3.06, 8.914, 10.357], [1.537, 6.192, 10.383], [6.132, 8.86, 10.395], [1.51, 0.905, 10.402], [4.582, 0.887, 10.418], [0.006, 3.547, 10.438], [3.083, 3.567, 10.445], [1.486, 9.805, 11.998], [0.131, 7.076, 12.064], [4.678, 4.552, 12.026], [4.471, 9.629, 12.069], [1.644, 4.634, 12.199], [6.065, 1.703, 12.218], [3.025, 1.7, 12.22], [4.161, 6.873, 13.505], [1.338, 6.222, 13.788], [2.32, 8.195, 13.874], [1.076, 2.998, 14.248], [4.179, 3.084, 14.242], [5.813, 8.699, 14.269], [1.201, 0.126, 15.002], [2.72, 5.296, 15.203], [4.217, 0.14, 14.975], [5.809, 5.376, 14.988], [1.162, 7.686, 16.264], [2.683, 2.328, 16.356], [4.176, 7.739, 16.21], [5.746, 2.36, 16.356], [1.145, 4.283, 17.553], [2.662, 9.642, 17.48], [4.202, 4.222, 17.658], [5.756, 9.678, 17.296], [1.136, 1.006, 18.445], [2.671, 6.388, 18.398], [4.232, 0.998, 18.448], [5.728, 6.377, 18.337], [1.116, 8.561, 19.764], [2.685, 3.231, 19.87], [4.207, 8.568, 19.773], [5.766, 3.225, 19.872]]}, "structure_relaxed_in_r2scan": {"lattice_angstrom": [[6.153, 0.0, 0.0], [0.0, 10.658, 0.0], [-1.524, -4.663, 35.263]], "species": ["Pd", "Pd", "Pd", "Pd", "Hf", "Hf", "Hf", "Hf", "Hf", "Hf", "Hf", "Hf", "Si", "Si", "Si", "Si", "Si", "Si", "Si", "Si", "C", "C", "C", "C", "C", "C", "C", "C", "Si", "Si", "Si", "Si", "Si", "Si", "Si", "Si", "C", "C", "C", "C", "C", "C", "C", "C", "Si", "Si", "Si", "Si", "Si", "Si", "Si", "Si", "C", "C", "C", "C", "C", "C", "C", "C", "Si", "Si", "Si", "Si", "Si", "Si", "Si", "Si", "C", "C", "C", "C", "C", "C", "C", "C", "Si", "Si", "Si", "Si", "Si", "Si", "Si", "Si", "C", "C", "C", "C", "C", "C", "C", "C", "Si", "Si", "Si", "Si", "Si", "Si", "Si", "Si", "C", "C", "C", "C", "C", "C", "C", "C", "Si", "Si", "Si", "Si", "Si", "Si", "Si", "Si", "C", "C", "C", "C", "C", "C", "C", "C", "Si", "Si", "Si", "Si", "Si", "Si", "Si", "Si", "C", "C", "C", "C", "C", "C", "C", "C", "Si", "Si", "Si", "Si", "Si", "Si", "Si", "Si", "C", "C", "C", "C", "C", "C", "C", "C", "Hf", "Hf", "Hf", "Hf", "Hf", "Hf", "Hf", "Si", "C", "Pd", "Pd", "Pd", "Pd", "Hf", "Hf", "Hf", "Hf", "Hf", "Hf", "Hf", "Hf", "Pd", "Pd", "Pd", "Pd", "Hf", "Hf", "Hf", "Hf", "Hf", "Hf", "Hf", "Hf"], "cartesian_positions_angstrom": [[2.612, 10.084, -14.776], [5.75, 10.078, -14.783], [4.275, 4.675, -14.589], [1.199, 4.699, -14.581], [4.688, 6.276, -12.464], [1.613, 6.279, -12.46], [1.388, 0.998, -12.916], [4.457, 1.015, -12.988], [6.091, 3.518, -12.418], [0.017, 8.83, -12.436], [3.012, 3.524, -12.416], [3.097, 8.832, -12.439], [3.095, 7.122, -10.348], [0.017, 7.122, -10.347], [6.128, 1.714, -10.435], [3.06, 1.712, -10.438], [1.538, 9.827, -10.402], [1.507, 4.441, -10.367], [4.584, 4.442, -10.367], [4.614, 9.83, -10.404], [0.002, 8.912, -9.776], [6.123, 3.526, -9.786], [3.08, 8.911, -9.774], [3.048, 3.525, -9.787], [4.626, 6.22, -9.741], [4.599, 0.894, -9.707], [1.523, 0.895, -9.715], [1.549, 6.22, -9.742], [-0.002, 8.895, -7.882], [3.065, 3.537, -7.89], [3.076, 8.894, -7.881], [6.141, 3.537, -7.889], [4.619, 6.214, -7.861], [1.542, 6.214, -7.862], [4.605, 0.888, -7.849], [1.528, 0.889, -7.853], [1.528, 2.665, -7.244], [1.537, 7.995, -7.257], [3.078, 5.317, -7.255], [4.614, 7.995, -7.256], [0.002, 5.318, -7.255], [6.146, 10.656, -7.231], [3.068, 10.656, -7.231], [4.604, 2.665, -7.243], [6.154, 5.323, -5.356], [1.537, 7.993, -5.357], [-0.003, -0.003, -5.345], [1.534, 2.665, -5.352], [3.077, 5.323, -5.356], [4.614, 7.994, -5.356], [3.073, 10.655, -5.345], [4.611, 2.665, -5.351], [4.615, 6.216, -4.725], [6.152, 8.879, -4.718], [4.612, 0.889, -4.716], [6.15, 3.552, -4.718], [1.538, 6.216, -4.725], [3.076, 8.879, -4.718], [1.535, 0.889, -4.716], [3.073, 3.552, -4.718], [4.615, 6.217, -2.831], [6.153, 8.882, -2.831], [4.615, 0.888, -2.831], [6.153, 3.553, -2.831], [1.538, 6.217, -2.831], [3.077, 8.882, -2.831], [1.538, 0.888, -2.831], [3.077, 3.553, -2.831], [3.077, 7.105, -2.204], [4.615, 9.77, -2.204], [3.077, 1.776, -2.204], [4.615, 4.441, -2.204], [6.153, 7.105, -2.204], [1.538, 9.77, -2.204], [6.153, 1.776, -2.204], [1.538, 4.441, -2.204], [3.077, 7.105, -0.317], [4.615, 9.77, -0.317], [3.077, 1.776, -0.317], [4.615, 4.441, -0.317], [6.153, 7.105, -0.317], [1.538, 9.77, -0.317], [6.153, 1.776, -0.317], [1.538, 4.441, -0.317], [6.153, 5.329, 0.307], [1.538, 7.993, 0.307], [0.0, 0.0, 0.307], [1.538, 2.664, 0.307], [3.077, 5.329, 0.307], [4.615, 7.993, 0.307], [3.077, 10.658, 0.307], [4.615, 2.664, 0.307], [6.153, 5.329, 2.2], [1.538, 7.993, 2.2], [0.0, 0.0, 2.2], [1.538, 2.664, 2.2], [3.077, 5.329, 2.2], [4.615, 7.993, 2.2], [3.077, 10.658, 2.2], [4.615, 2.664, 2.2], [3.077, 7.105, 2.831], [4.615, 9.77, 2.831], [3.077, 1.776, 2.831], [4.615, 4.441, 2.831], [6.153, 7.105, 2.831], [1.538, 9.77, 2.831], [6.153, 1.776, 2.831], [1.538, 4.441, 2.831], [3.08, 7.109, 4.718], [4.615, 9.771, 4.723], [3.075, 1.779, 4.722], [4.616, 4.443, 4.72], [6.155, 7.108, 4.721], [1.537, 9.772, 4.723], [6.152, 1.777, 4.716], [1.54, 4.442, 4.72], [4.616, 6.219, 5.343], [6.153, 8.884, 5.352], [4.616, 0.891, 5.348], [6.154, 3.548, 5.34], [1.545, 6.22, 5.339], [3.076, 8.884, 5.35], [1.533, 0.892, 5.349], [3.078, 3.554, 5.351], [1.551, 6.217, 7.225], [0.006, 3.551, 7.227], [4.622, 6.218, 7.234], [4.612, 0.898, 7.236], [3.074, 8.883, 7.243], [1.531, 0.901, 7.24], [6.149, 8.88, 7.247], [3.078, 3.562, 7.243], [0.018, 5.318, 7.814], [3.069, 0.018, 7.843], [1.535, 7.989, 7.859], [4.612, 7.993, 7.859], [3.086, 5.332, 7.866], [6.146, 0.004, 7.871], [4.616, 2.671, 7.868], [1.542, 2.674, 7.871], [0.043, 5.327, 9.692], [3.057, 0.023, 9.726], [1.568, 7.974, 9.757], [4.591, 7.965, 9.759], [3.107, 5.38, 9.773], [6.124, 0.004, 9.768], [4.609, 2.686, 9.766], [1.537, 2.707, 9.772], [4.696, 6.198, 10.34], [3.065, 8.921, 10.348], [1.544, 6.209, 10.392], [6.14, 8.866, 10.397], [1.508, 0.93, 10.397], [4.584, 0.905, 10.41], [0.006, 3.563, 10.416], [3.083, 3.584, 10.443], [1.514, 9.818, 12.002], [0.128, 7.074, 12.148], [4.736, 4.561, 12.067], [4.491, 9.721, 12.055], [1.74, 4.73, 12.278], [6.063, 1.723, 12.169], [3.026, 1.722, 12.169], [4.071, 6.732, 13.526], [1.386, 6.262, 13.892], [2.348, 8.221, 13.909], [1.037, 2.924, 14.24], [4.117, 3.017, 14.264], [5.753, 8.7, 14.287], [1.205, 0.171, 14.97], [2.686, 5.217, 15.325], [4.229, 0.208, 14.938], [5.796, 5.327, 15.027], [1.162, 7.681, 16.248], [2.669, 2.302, 16.492], [4.188, 7.689, 16.249], [5.755, 2.364, 16.482], [1.155, 4.14, 17.864], [2.685, 9.668, 17.299], [4.19, 4.159, 17.831], [5.761, 9.683, 17.208], [1.123, 0.871, 18.521], [2.697, 6.338, 18.435], [4.226, 0.882, 18.521], [5.781, 6.326, 18.339], [1.192, 8.519, 19.756], [2.651, 3.07, 20.023], [4.282, 8.523, 19.737], [5.727, 3.074, 20.015]]}}], "notes_on_the_results": {"notes": ["in its cell the two crystals have mixed, so the interface isn't abrupt: the barrier there is that of the mixed layer found, and not of the contact's own crystal and face, and the interface energy includes the heat of that reaction, as far as this thin cell and short search let it go", "the search could add or remove atoms at the chemical potentials given, as if from a reservoir, and the interface energy includes what that gained; had the two crystals been their only source, with pure elements left over, the same cells would give 1.40 J/m², or less if those elements reacted in turn"]}, "run_times": ["structure search with the learned potential PET-MAD (189 atoms): 970 s on 16 vCPUs (AMD EPYC).", "r²SCAN relaxation in our DFT code (189 atoms): 550 s on 16 vCPUs (Intel Xeon).", "r²SCAN single point in our DFT code (189 atoms): 1,506 s on 16 vCPUs (Intel Xeon)."]}